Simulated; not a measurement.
{"formula": "NaVSi2O6", "space_group": "C2/c", "property": "Bader charges", "method": {"name": "r²SCAN+U (U = 1 eV on V), with Bader's analysis of the density", "program": "our DFT code", "known_error": "In our tests on over 100 crystals, our DFT code's and VASP's mean charges of an element differed by 0.01 e in the median, and by about 0.3 e at most, in perchlorates, where our DFT code's match a calculation with all the electrons."}, "notes": ["Sites are numbered by element in the order of the structure's list, and are given only where an element's atoms differ by 0.05 e or more.", "A Bader charge is not an oxidation state: in a salt it's usually smaller, and in an alloy it also counts how the atoms share the space.", "Our own script averages the atoms' charges, and gives any maximum of the density on a bond between two like atoms of a non-metal or metalloid to those atoms.", "The remaining notes are on the crystal's structure and ground state.", "In our tests on oxides, the gap in r²SCAN with a U missed measured ones by 0.5 eV on average, and was about as often too wide as too narrow.", "r²SCAN+U can choose the wrong magnetic order, or give one to a crystal that really has none."], "structure": {"cell": {"a": 9.657, "b": 8.72, "c": 5.303, "beta": 106.69}, "sites": [["Na", "4e", 0, 0.199, 0.25], ["V", "4e", 0, 0.5935, 0.25], ["Si", "8f", 0.2078, 0.091, 0.7581], ["O", "8f", 0.1165, 0.4189, 0.1479], ["O", "8f", 0.1372, 0.2573, 0.6904], ["O", "8f", 0.1475, 0.01, 0.9852]], "relaxed_in": "r²SCAN+U (U = 1 eV on V)", "starting_structure": "a measured one from the Crystallography Open Database"}, "values": {"mean_charges_e": {"Na": 0.89, "V": 2.02, "Si": 3.33, "O": -1.6}, "charges_of_unlike_sites_e": {"O1": -1.54, "O2": -1.55, "O3": -1.7}, "mean_basin_volumes_Å3": {"Na": 7.8, "V": 8.0, "Si": 2.8, "O": 14.3}}, "ground_state": {"method": "r²SCAN+U", "program": "our DFT code", "energy_above_hull_meV_per_atom": 0, "magnetic_order": "antiferromagnetic"}, "run_times": {"this_property": ["Our DFT code, r²SCAN+U single point with Bader charges (20 atoms, 175 k-points, spin-polarised): 50 s on 16 vCPUs (AMD EPYC)."]}}